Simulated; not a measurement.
{"material": "V₃Ir on AlN(10-10)", "family": "contacts to nitride semiconductors", "design": {"semiconductor": "AlN", "face": "(10-10)", "contact": "V3Ir"}, "name": "V₃Ir on AlN(10-10)", "semiconductor": "AlN", "semiconductor_face": "(10-10)", "contact": "V3Ir", "contact_structure": "relaxed from COD 1523683", "contact_space_group": "Pm-3n", "spin": "none, so any magnetic order is left out", "terminating_element": null, "segregated_element": null, "method": "Periodic cells of alternating semiconductor and contact, each with two interfaces and its own orientation of the contact, which takes the strain. The learned potential PET-MAD chose each cell's endings and arrangement. Our DFT code then relaxed all but the semiconductor's middle in r²SCAN (PAW, 480 eV). A barrier joins r²SCAN's Fermi level to the bulk's HSE06 band edges through the electrostatic potential in that middle, with spin–orbit coupling in the valence edge. It and the interface energy are means of the cell's two interfaces. The interface energy is against the bulk semiconductor and the strained contact, whose strain energy is the learned potential's, at the chemical potentials given, which are in the middle of any range that is left free, and against the pure element for any added atoms. That with no reservoir has each cell at the potentials that favour it least, of those that the two crystals allow. A relaxation has settled once its forces are under 0.12 eV/Å and the next step promises under 0.03 eV, or once they are under 0.35 eV/Å and two steps have gained under 0.03 eV.", "check_against_measurements": {"summary": "This method failed its comparison with measurements on such contacts. Against published electron barriers of 13 contacts on GaN and AlN, it was 1.16 eV off (root mean square), though studies of n-type and p-type layers differ by more than that among themselves. Within one study, the difference between two contacts was 1.00 eV off, which is worse than the 0.42 eV of predicting none. AlGaN₂, BN, most compounds and interface energies are unchecked. That comparison came before the search was made to favour stoichiometric faces, and a rerun of most of its cases was still worse than predicting none. The calculated gaps of GaN and AlN are 3.15 and 5.61 eV, against a measured 3.43 (Liu et al., MRS Proceedings) and 6.02 (Physical Review B 82, 075208, 2010). So these values are this method's, and aren't known to be a real contact's.", "properties": {}}, "notes": ["with one cell, the barrier is that of the arrangement found, and another search could give a different one", "every interface is clean and at 0 K; the search lets the outer 3 to 4 Å of each crystal mix, which for a reactive metal can take up most or all of the contact, as that may be only 11 Å thick", "the search is short and can miss the lowest arrangement, and the barriers have no image lowering or band bending", "the k-mesh is shifted to leave out the zone's centre, so states at a band's very edge aren't sampled; a negative barrier means that the Fermi level lies in the band, and its size is rough", "VASP supplied the band edges' small steps from the k-mesh to the true extrema, and the spin–orbit shift", "in choosing the cells, any more or less N than a stoichiometric face has was priced at whichever end of the semiconductor's range of chemical potentials favours it least"], "electron_barrier_eV": 2.63, "hole_barrier_eV": 2.98, "hse06_band_gap_eV": 5.61, "interface_energy_J_per_m2": 2.3, "interface_energy_with_no_reservoir_J_per_m2": 2.43, "values_are": "means over the cells", "cells_without_a_result": 0, "barrier_standard_error_eV": 0.27, "barrier_standard_error_is": "from the 0.27 eV by which such a contact's cells usually scatter", "chemical_potentials_against_the_elements_eV": {"Al": -1.63, "N": -1.63, "V": -0.38, "Ir": -1.13}, "cells": [{"contact_face": "(100)", "contact_strains_percent": [4.6, -2.0], "area_angstrom2": 46.3, "formula": "Al54Ir14N54V40", "electron_barrier_eV": 2.63, "hole_barrier_eV": 2.98, "interface_energy_J_per_m2": 2.3, "k_mesh": [6, 4, 1], "largest_force_eV_per_angstrom": 0.115, "relaxation_settled": true, "thickest_mixed_layer_angstrom": 0.0, "contact_atoms": 54, "contact_atoms_over_3.6_angstrom_from_the_semiconductors": 38, "structure_from_the_learned_potential": {"lattice_angstrom": [[0.0, 4.974, 0.0], [-9.318, 0.0, 0.0], [1.564, -2.478, 40.589]], "species": ["V", "V", "V", "V", "Ir", "Ir", "V", "V", "Ir", "Ir", "V", "V", "V", "V", "Al", "N", "N", "Al", "N", "Al", "Al", "N", "Al", "N", "Al", "N", "N", "N", "Al", "Al", "N", "Al", "N", "N", "N", "Al", "Al", "Al", "Al", "N", "Al", "N", "Al", "N", "Al", "N", "Al", "N", "Al", "N", "Al", "N", "Al", "N", "Al", "N", "Al", "N", "Al", "N", "Al", "N", "Al", "N", "Al", "N", "Al", "N", "Al", "N", "Al", "N", "Al", "N", "Al", "N", "Al", "N", "Al", "N", "Al", "N", "Al", "N", "Al", "N", "Al", "N", "Al", "N", "Al", "N", "Al", "N", "Al", "N", "Al", "N", "Al", "Al", "Al", "N", "N", "N", "Al", "N", "Al", "Al", "N", "N", "N", "Al", "N", "Al", "N", "Al", "Al", "N", "Al", "N", "N", "Al", "V", "V", "V", "V", "Ir", "Ir", "V", "V", "Ir", "Ir", "V", "V", "V", "V", "V", "V", "V", "V", "Ir", "Ir", "V", "V", "V", "V", "Ir", "Ir", "V", "V", "V", "V", "V", "V", "V", "V", "Ir", "Ir", "V", "V", "V", "V"], "cartesian_positions_angstrom": [[-6.595, 1.855, -15.641], [-6.6, 4.276, -15.606], [-1.959, 1.817, -15.591], [-1.962, 4.276, -15.565], [-8.924, 3.04, -15.561], [-4.262, 3.044, -15.544], [-8.938, 0.54, -14.368], [-4.273, 0.54, -14.294], [-6.659, 0.608, -13.444], [-1.908, 0.564, -13.33], [-0.742, 3.018, -13.241], [-5.512, 3.036, -13.19], [-7.753, 3.05, -13.127], [-3.071, 2.984, -13.062], [-9.317, 0.09, -11.368], [-9.263, 3.115, -11.356], [-6.219, 3.089, -11.253], [-3.117, 0.054, -11.176], [-3.14, 3.114, -11.146], [-6.216, 4.993, -11.115], [-1.525, 2.501, -10.361], [-1.521, 0.616, -10.314], [-7.767, 2.49, -10.319], [-7.805, 0.611, -10.305], [-4.685, 2.486, -10.288], [-4.659, 0.609, -10.271], [-1.538, 3.085, -8.568], [-7.769, 3.086, -8.551], [-1.537, 4.981, -8.51], [-7.786, 4.982, -8.499], [-4.671, 3.085, -8.521], [-4.657, 4.978, -8.472], [-6.224, 0.597, -7.626], [-3.095, 0.599, -7.628], [-0.004, 0.602, -7.615], [-3.096, 2.498, -7.631], [-0.002, 2.497, -7.624], [-6.222, 2.495, -7.612], [-6.215, 0.013, -5.816], [-6.215, 3.089, -5.836], [-3.102, 0.014, -5.819], [-3.103, 3.088, -5.846], [-0.001, 0.013, -5.815], [0.0, 3.088, -5.842], [-7.765, 2.501, -4.931], [-7.765, 0.602, -4.931], [-4.659, 2.501, -4.931], [-4.659, 0.602, -4.931], [-1.553, 2.501, -4.931], [-1.553, 0.602, -4.931], [-4.659, 0.014, -3.138], [-4.659, 3.089, -3.138], [-1.553, 0.014, -3.138], [-1.553, 3.089, -3.138], [-7.765, 0.014, -3.138], [-7.765, 3.089, -3.138], [-6.212, 2.501, -2.242], [-6.212, 0.602, -2.242], [-3.106, 2.501, -2.242], [-3.106, 0.602, -2.242], [0.0, 2.501, -2.242], [0.0, 0.602, -2.242], [-3.106, 0.014, -0.448], [-3.106, 3.089, -0.448], [0.0, 0.014, -0.448], [0.0, 3.089, -0.448], [-6.212, 0.014, -0.448], [-6.212, 3.089, -0.448], [-4.659, 2.501, 0.448], [-4.659, 0.602, 0.448], [-1.553, 2.501, 0.448], [-1.553, 0.602, 0.448], [-7.765, 2.501, 0.448], [-7.765, 0.602, 0.448], [-1.553, 0.014, 2.242], [-1.553, 3.089, 2.242], [-7.765, 0.014, 2.242], [-7.765, 3.089, 2.242], [-4.659, 0.014, 2.242], [-4.659, 3.089, 2.242], [-3.106, 2.501, 3.138], [-3.106, 0.602, 3.138], [0.0, 2.501, 3.138], [0.0, 0.602, 3.138], [-6.212, 2.501, 3.138], [-6.212, 0.602, 3.138], [0.0, 0.014, 4.931], [0.0, 3.089, 4.931], [-6.212, 0.014, 4.931], [-6.212, 3.089, 4.931], [-3.106, 0.014, 4.931], [-3.106, 3.089, 4.931], [-1.549, 2.501, 5.819], [-1.551, 0.602, 5.846], [-7.765, 2.5, 5.815], [-7.765, 0.602, 5.841], [-4.662, 2.5, 5.816], [-4.662, 0.603, 5.836], [-4.666, 4.984, 7.612], [-7.765, 4.985, 7.623], [-1.541, 4.987, 7.63], [-7.766, 3.09, 7.614], [-1.54, 3.087, 7.628], [-4.668, 3.086, 7.626], [-3.102, 2.493, 8.472], [-3.116, 0.6, 8.521], [-6.231, 2.497, 8.498], [-9.3, 2.497, 8.509], [-6.214, 0.601, 8.55], [-9.301, 0.6, 8.566], [-3.101, 3.097, 10.272], [-3.129, 4.976, 10.29], [-6.249, 3.1, 10.305], [-6.21, 4.98, 10.318], [-9.282, 3.105, 10.312], [-9.286, 4.991, 10.359], [-4.659, 2.508, 11.115], [-1.584, 0.63, 11.147], [-1.558, 2.544, 11.176], [-4.664, 0.603, 11.253], [-7.707, 0.631, 11.354], [-7.761, 2.579, 11.364], [-1.509, 0.501, 13.064], [-6.188, 0.57, 13.124], [-3.945, 0.554, 13.194], [-8.5, 0.532, 13.24], [-0.347, 3.053, 13.335], [-5.091, 3.1, 13.449], [-2.71, 3.032, 14.3], [-7.374, 3.033, 14.361], [-2.699, 0.562, 15.544], [-7.361, 0.559, 15.556], [-0.398, 1.795, 15.566], [-0.395, 4.311, 15.593], [-5.037, 1.795, 15.606], [-5.033, 4.35, 15.644], [-7.376, 3.052, 16.725], [-2.71, 3.054, 16.704], [-6.2, 0.571, 17.944], [-1.54, 0.568, 17.925], [-5.039, 3.051, 17.945], [-0.385, 3.049, 17.93], [-8.542, 0.57, 17.924], [-3.874, 0.572, 17.935], [-7.372, 3.058, 19.104], [-2.708, 3.058, 19.104], [-7.374, 0.569, 20.294], [-2.709, 0.569, 20.294], [-5.04, 4.299, 20.295], [-0.381, 4.297, 20.295], [-5.041, 1.815, 20.296], [-0.383, 1.814, 20.295], [-7.372, 3.058, 21.488], [-2.708, 3.059, 21.488], [-6.199, 0.573, 22.645], [-1.54, 0.57, 22.665], [-5.038, 3.053, 22.643], [-0.384, 3.051, 22.659], [-8.542, 0.571, 22.665], [-3.874, 0.574, 22.655], [-7.376, 3.056, 23.862], [-2.71, 3.057, 23.886]]}, "structure_relaxed_in_r2scan": {"lattice_angstrom": [[0.0, 4.974, 0.0], [-9.318, 0.0, 0.0], [1.595, -2.477, 40.621]], "species": ["V", "V", "V", "V", "Ir", "Ir", "V", "V", "Ir", "Ir", "V", "V", "V", "V", "Al", "N", "N", "Al", "N", "Al", "Al", "N", "Al", "N", "Al", "N", "N", "N", "Al", "Al", "N", "Al", "N", "N", "N", "Al", "Al", "Al", "Al", "N", "Al", "N", "Al", "N", "Al", "N", "Al", "N", "Al", "N", "Al", "N", "Al", "N", "Al", "N", "Al", "N", "Al", "N", "Al", "N", "Al", "N", "Al", "N", "Al", "N", "Al", "N", "Al", "N", "Al", "N", "Al", "N", "Al", "N", "Al", "N", "Al", "N", "Al", "N", "Al", "N", "Al", "N", "Al", "N", "Al", "N", "Al", "N", "Al", "N", "Al", "N", "Al", "Al", "Al", "N", "N", "N", "Al", "N", "Al", "Al", "N", "N", "N", "Al", "N", "Al", "N", "Al", "Al", "N", "Al", "N", "N", "Al", "V", "V", "V", "V", "Ir", "Ir", "V", "V", "Ir", "Ir", "V", "V", "V", "V", "V", "V", "V", "V", "Ir", "Ir", "V", "V", "V", "V", "Ir", "Ir", "V", "V", "V", "V", "V", "V", "V", "V", "Ir", "Ir", "V", "V", "V", "V"], "cartesian_positions_angstrom": [[-6.712, 1.833, -15.648], [-6.715, 4.248, -15.629], [-2.078, 1.811, -15.614], [-2.078, 4.257, -15.593], [-9.057, 3.023, -15.569], [-4.386, 3.023, -15.548], [-9.044, 0.541, -14.344], [-4.409, 0.519, -14.282], [-6.762, 0.548, -13.479], [-2.032, 0.532, -13.415], [-0.873, 3.003, -13.224], [-5.657, 2.98, -13.15], [-7.862, 3.033, -13.219], [-3.167, 2.955, -13.087], [-9.329, 0.096, -11.39], [-9.291, 3.107, -11.363], [-6.199, 3.106, -11.202], [-3.095, 0.063, -11.201], [-3.12, 3.118, -11.151], [-6.201, 5.013, -11.16], [-1.527, 2.501, -10.346], [-1.511, 0.621, -10.293], [-7.771, 2.498, -10.334], [-7.804, 0.616, -10.312], [-4.662, 2.491, -10.291], [-4.646, 0.614, -10.271], [-1.538, 3.086, -8.543], [-7.774, 3.088, -8.543], [-1.536, 4.984, -8.521], [-7.785, 4.988, -8.525], [-4.662, 3.087, -8.504], [-4.655, 4.981, -8.494], [-6.223, 0.595, -7.623], [-3.094, 0.596, -7.62], [0.001, 0.599, -7.607], [-3.096, 2.496, -7.63], [0.0, 2.494, -7.625], [-6.22, 2.495, -7.625], [-6.215, 0.013, -5.827], [-6.216, 3.087, -5.833], [-3.104, 0.013, -5.826], [-3.104, 3.088, -5.834], [-0.0, 0.012, -5.822], [0.0, 3.088, -5.833], [-7.765, 2.501, -4.931], [-7.765, 0.602, -4.931], [-4.659, 2.501, -4.931], [-4.659, 0.602, -4.931], [-1.553, 2.501, -4.931], [-1.553, 0.602, -4.931], [-4.659, 0.014, -3.138], [-4.659, 3.089, -3.138], [-1.553, 0.014, -3.138], [-1.553, 3.089, -3.138], [-7.765, 0.014, -3.138], [-7.765, 3.089, -3.138], [-6.212, 2.501, -2.242], [-6.212, 0.602, -2.242], [-3.106, 2.501, -2.242], [-3.106, 0.602, -2.242], [0.0, 2.501, -2.242], [0.0, 0.602, -2.242], [-3.106, 0.014, -0.448], [-3.106, 3.089, -0.448], [0.0, 0.014, -0.448], [0.0, 3.089, -0.448], [-6.212, 0.014, -0.448], [-6.212, 3.089, -0.448], [-4.659, 2.501, 0.448], [-4.659, 0.602, 0.448], [-1.553, 2.501, 0.448], [-1.553, 0.602, 0.448], [-7.765, 2.501, 0.448], [-7.765, 0.602, 0.448], [-1.553, 0.014, 2.242], [-1.553, 3.089, 2.242], [-7.765, 0.014, 2.242], [-7.765, 3.089, 2.242], [-4.659, 0.014, 2.242], [-4.659, 3.089, 2.242], [-3.106, 2.501, 3.138], [-3.106, 0.602, 3.138], [0.0, 2.501, 3.138], [0.0, 0.602, 3.138], [-6.212, 2.501, 3.138], [-6.212, 0.602, 3.138], [0.0, 0.014, 4.931], [0.0, 3.089, 4.931], [-6.212, 0.014, 4.931], [-6.212, 3.089, 4.931], [-3.106, 0.014, 4.931], [-3.106, 3.089, 4.931], [-1.551, 2.5, 5.826], [-1.551, 0.601, 5.835], [-7.765, 2.499, 5.822], [-7.764, 0.601, 5.833], [-4.662, 2.5, 5.828], [-4.662, 0.6, 5.834], [-4.668, 4.983, 7.626], [-7.765, 4.983, 7.626], [-1.544, 4.984, 7.632], [-7.765, 3.087, 7.607], [-1.542, 3.084, 7.619], [-4.67, 3.083, 7.624], [-3.101, 2.497, 8.496], [-3.111, 0.602, 8.508], [-6.232, 2.503, 8.524], [-9.303, 2.499, 8.52], [-6.221, 0.604, 8.542], [-9.304, 0.601, 8.543], [-3.094, 3.103, 10.273], [-3.113, 4.98, 10.295], [-6.253, 3.105, 10.311], [-6.219, 4.987, 10.332], [-9.28, 3.11, 10.292], [-9.295, 4.99, 10.347], [-4.652, 2.528, 11.159], [-1.57, 0.634, 11.154], [-1.542, 2.554, 11.208], [-4.651, 0.621, 11.21], [-7.738, 0.624, 11.356], [-7.779, 2.585, 11.384], [-1.582, 0.473, 13.091], [-6.268, 0.553, 13.212], [-4.067, 0.502, 13.158], [-8.605, 0.519, 13.222], [-0.446, 3.023, 13.413], [-5.171, 3.042, 13.483], [-2.821, 3.013, 14.285], [-7.452, 3.034, 14.342], [-2.795, 0.543, 15.55], [-7.468, 0.544, 15.567], [-0.487, 1.778, 15.593], [-0.488, 4.305, 15.614], [-5.126, 1.767, 15.631], [-5.124, 4.329, 15.65], [-7.461, 3.026, 16.752], [-2.805, 3.026, 16.723], [-6.292, 0.549, 17.955], [-1.635, 0.549, 17.93], [-5.129, 3.038, 17.961], [-0.474, 3.038, 17.951], [-8.631, 0.55, 17.933], [-3.964, 0.549, 17.947], [-7.462, 3.034, 19.127], [-2.799, 3.036, 19.123], [-7.46, 0.55, 20.311], [-2.798, 0.551, 20.311], [-5.127, 4.277, 20.311], [-0.472, 4.276, 20.311], [-5.126, 1.798, 20.311], [-0.473, 1.798, 20.311], [-7.46, 3.035, 21.495], [-2.798, 3.036, 21.499], [-6.29, 0.55, 22.668], [-1.633, 0.55, 22.692], [-5.127, 3.039, 22.661], [-0.472, 3.039, 22.671], [-8.629, 0.551, 22.687], [-3.962, 0.55, 22.676], [-7.458, 3.028, 23.867], [-2.801, 3.027, 23.899]]}}], "notes_on_the_results": {"notes": ["the search could add or remove atoms at the chemical potentials given, as if from a reservoir, and the interface energy includes what that gained; had the two crystals been their only source, with pure elements left over, the same cells would give 2.43 J/m², or less if those elements reacted in turn"]}, "run_times": ["structure search with the learned potential PET-MAD (162 atoms): 830 s on 16 vCPUs (AMD EPYC).", "r²SCAN relaxation in our DFT code (162 atoms): 350 s on 16 vCPUs (AMD EPYC).", "r²SCAN single point in our DFT code (162 atoms): 1,890 s on 16 vCPUs (Intel Xeon)."]}